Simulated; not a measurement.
{"formula": "Na4Ce2Br9", "space_group": "P-3c1", "property": "Bader charges", "method": {"name": "r²SCAN+U (U = 1 eV on Ce), with Bader's analysis of the density", "program": "our DFT code", "known_error": "In our tests on over 100 crystals, our DFT code's and VASP's mean charges of an element differed by 0.01 e in the median, and by about 0.3 e at most, in perchlorates, where our DFT code's match a calculation with all the electrons."}, "notes": ["A Bader charge is not an oxidation state: in a salt it's usually smaller, and in an alloy it also counts how the atoms share the space.", "Our own script averages the atoms' charges, and gives any maximum of the density on a bond between two like atoms of a non-metal or metalloid to those atoms.", "The remaining notes are on the crystal's structure and ground state.", "In our tests on UO₂, CeO₂ and CeF₃, the gap in r²SCAN+U was about 1 to 3 eV too narrow (against the measured gaps in Chen and Kaltsoyannis, J. Phys. Chem. C 126, 11426, 2022; Lukens et al., Chemical Science, 2023; and Itoh et al., Journal of Luminescence, 2009).", "r²SCAN+U can choose the wrong magnetic order, or give one to a crystal that really has none."], "caution": "The crystal's structure or ground state is in some doubt; see the notes after the results.", "values": {"mean_charges_e": {"Na": 0.88, "Ce": 1.8, "Br": -0.79}, "mean_basin_volumes_Å3": {"Na": 9.9, "Ce": 23.2, "Br": 43.9}}, "structure": {"cell": {"a": 7.501, "c": 20.096}, "sites": [["Na", "4d", "1/3", "2/3", 0.0135], ["Na", "4d", "1/3", "2/3", 0.3238], ["Ce", "4c", 0, 0, 0.1536], ["Br", "6f", 0.3139, 0, 0.25], ["Br", "12g", 0.0229, 0.3577, 0.9161]], "relaxed_in": "r²SCAN+U (U = 1 eV on Ce)", "starting_structure": "a calculated one from the Alexandria database"}, "ground_state": {"method": "r²SCAN+U", "program": "our DFT code", "energy_above_hull_meV_per_atom": 23, "magnetic_order": "ferromagnetic", "kind_of_order_is_decided_in_this_method": false}, "notes_on_the_results": {"notes": ["The remaining notes are on the crystal's structure and ground state.", "The magnetic order is undecided, since the lowest states are too close to rank with confidence."]}, "run_times": {"this_property": ["Our DFT code, r²SCAN+U single point with Bader charges (30 atoms, 50 k-points, spin-polarised): 1.9 min on 16 vCPUs (Intel Xeon)."]}}